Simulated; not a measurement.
{"formula": "Sr3Ag4Au2", "space_group": "C2/m", "property": "Mössbauer parameters", "of": {"nucleus": "197Au"}, "method": {"name": "r²SCAN", "program": "dft", "known_error": "Those of linear gold(I) were 11 to 38% too small, and those of square-planar gold(III) up to 1.9 mm/s off, most of all where the measured one is near zero."}, "notes": ["Spin–orbit coupling is left out, which can move the gradients at and beside Au. In our tests it moved some heavy elements' by next to nothing, and Bi's in Bi₂Se₃ by over half.", "The line was fitted to shifts from −1.47 to +2.45 mm/s, so one outside that range may be further off."], "values": {"sites": {"Au": {"isomer_shift_mm_per_s": null, "quadrupole_splitting_mm_per_s": 2.46, "Vzz_1e21_V_per_m2": 23.2, "asymmetry": 0.07, "Vzz_axis": "at 89° to its shortest bond (to Ag)"}}}, "structure": {"cell": {"a": 11.5, "b": 4.743, "c": 9.162, "beta": 110.3}, "sites": [["Sr", "2a", 0, 0, 0], ["Sr", "4i", 0.3277, 0, 0.3409], ["Ag", "4i", 0.0446, 0, 0.3804], ["Ag", "4i", 0.2748, 0, 0.9417], ["Au", "4i", 0.3939, 0, 0.7269]], "relaxed_in": "r²SCAN", "starting_structure": "a calculated one from the Alexandria database"}, "ground_state": {"method": "r²SCAN", "program": "dft", "energy_above_hull_meV_per_atom": 14, "magnetic_order": "none"}, "notes_on_the_results": {"notes": ["The parameters are for atoms at rest. Velocities are for the γ ray of 77.3 keV. The splitting has the sign of eQVzz, for the ground level's tabulated quadrupole moment Q of +547 mb (Stone, IAEA, INDC(NDS)-0833, 2021).", "At Au the isomer shift comes out as +5.61 mm/s.", "By Löwdin's projections in the DFT code, Au's d orbitals hold 9.75 electrons, and dxy + dx²−y² − (dxz + dyz)/2 − dz² is −0.02, with z along the axis of Vzz. These counts move charge from anions to cations, so they compare only between sites with like neighbours, and to about 0.03 electron. A positive imbalance makes Vzz more positive, but uneven p orbitals, which aren't counted, often outweigh it.", "The isomer shift is against a source in Pt, from the density at the nucleus by a straight line that is fitted to the measured shifts of 12 sites. It misses those by nearly a fifth of their range, so the shift isn't given as a value."]}, "run_times": {"this_property": ["r²SCAN single point with electric field gradients (9 atoms, 1,728 k-points): 96 s on 16 vCPUs (Intel Xeon).", "r²SCAN single point with electric field gradients on a coarser k-mesh as a check (9 atoms, 810 k-points): 98 s on 4 vCPUs (Intel Xeon).", "r²SCAN single point (9 atoms, 480 k-points): 13 s on 16 vCPUs (AMD EPYC).", "Together these used 36 vCPU-minutes."]}}